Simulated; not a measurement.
{"material": "Sb(0001) on LaPO₄(010) (monazite structure)", "family": "metal films on oxides and halides", "design": {"metal": "Sb(0001)", "substrate": "LaPO4(010)"}, "interface": "Sb(0001) on LaPO₄(010) (monazite structure)", "metal_structure": "α-arsenic", "model": "A clean film on a clean face, at 0 K. It is strained to a common cell with at least six of its atoms to a layer, and never to a smaller one or a multiple of that, even where the two lattices match, so it usually meets the face at many different sites. The work of adhesion is the work to part them, or twice the metal's surface energy if that is less. The contact angle follows from it by the Young–Dupré equation.", "method": "r²SCAN+rVV10 with PAW at 450 eV, in the DFT code. The learned potential PET-MAD searched for the face's reconstruction and the film's placing, and DFT relaxed the lowest that it found, with the ceramic's lower half held and the film's outer layers rigid. There is no dipole correction. Each material's crystal and surface energy, and an insulator's band edges, were calculated once beforehand, and aren't among this design's timed runs.", "check_against_measurements": {"summary": "The work of adhesion was compared with published wetting, mostly read at second hand (Harding 1970, Ogino 1973, Li 1992, Gladkikh 2015, and others). Nearly all is of liquid drops, whose works were divided by 0.78, the median ratio of the liquids' measured tensions to the calculated surface energies. On 46 pairs, changes were 0.73 J/m² off, against 0.84 for predicting none, but changes of substrate alone were no better than predicting none, and Fe, Co and Ni on silica came out about 1 J/m² too low. So the least change is supported only for a change of metal. A single contact angle, fitted to all pairs, does better, at 0.60. Pairs that reacted in the laboratory were left out, though some are allowed here, such as Ti on MgO. The angle was not scored, and the height and the barrier are unchecked. Three pairs that were found later, on Y₂O₃ and BaTiO₃, were missed by 0.4 to 0.6 J/m², and leave those figures nearly as they are. Only 16 of the listed crystals were compared, so the rest are unchecked, as are films of Sb, Bi and compounds.", "properties": {"work of adhesion": {"bar": "missed, with an error in a change of 0.73 J/m² where at most 0.45 was allowed, and 73% of signs right where 80% were needed", "least_change_taken_as_resolved": "0.8 J/m²"}}, "failed": {"a work of adhesion's change between two substrates": "an error in a change of 0.68 J/m², against a bar of 0.45 and 0.60 for predicting no change"}}, "work_of_adhesion_J_per_m2": 0.26, "work_to_part_J_per_m2": 0.26, "work_to_part_before_sides_relax_J_per_m2": 0.27, "work_to_part_by_PET_MAD_J_per_m2": 0.1, "given_back_as_sides_relax_J_per_m2": {"film": 0.01, "ceramic": 0.01}, "contact_angle_degrees": 99, "metal_surface_energy_J_per_m2": 0.3, "ceramic_surface_energy_mean_of_both_faces_J_per_m2": 0.8, "first_layer_above_highest_ceramic_atom_angstrom": 2.58, "first_layer_to_nearest_ceramic_atom": {"Sb–O": {"least_angstrom": 3.04, "mean_angstrom": 3.54, "film_atoms": 8, "film_atoms_near_the_least": 3, "near_means_within_angstrom": 0.35}, "Sb–La": {"least_angstrom": 3.68, "mean_angstrom": 4.41, "film_atoms": 8, "film_atoms_near_the_least": 1, "near_means_within_angstrom": 0.35}, "Sb–P": {"least_angstrom": 3.7, "mean_angstrom": 4.37, "film_atoms": 8, "film_atoms_near_the_least": 1, "near_means_within_angstrom": 0.35}}, "in_the_top_angstrom_of_a_cell_of_the_bare_face": "2 O and 1 P", "area_angstrom2": 129.4, "film_principal_strains": [0.0503, -0.0508], "angle_as_laid_between_film_shortest_in_plane_bond_and_face_shortest_repeat_degrees": 11.0, "k_mesh": [3, 2, 1], "electron_barrier_with_HSE06_edges_eV": 3.82, "ceramic_HSE06_gap_on_its_mesh_eV": 7.56, "barrier_range_over_the_middle_atoms_eV": 0.25, "barrier_definition": "The bulk's HSE06 conduction edge, lined up on the electrostatic potential at the slab's middle atoms, less the slab's r²SCAN+rVV10 Fermi level. The range is the span of those atoms' line-ups. That span is between single sites of a thin, relaxed slab, and isn't the mean's error. In 173 test designs the innermost atoms alone moved the mean by at most about 0.25 eV.", "bulk_HSE06_and_r2SCAN_edges_seconds_on_16_CPUs": 391, "crystals": ["LaPO₄ is indexed in P21/c, with a = 6.492 Å, b = 7.067 Å, c = 8.277 Å, β = 126.6°, as DFT relaxed it. It started from the Crystallography Open Database's entry 9001647, which PET-MAD relaxed first.", "Sb is indexed in R-3m, with a = 4.328 Å, c = 11.344 Å, as DFT relaxed it. It started from the Crystallography Open Database's entry 9009655, which PET-MAD relaxed first."], "structure_relaxed_by_PET_MAD": {"cell_angstrom": [[-8.277, 0.0, 0.0], [3.346, -15.628, 0.0], [0.0, 0.0, 36.678]], "elements": ["O", "O", "O", "O", "O", "O", "La", "La", "La", "P", "P", "P", "O", "O", "O", "O", "O", "O", "O", "O", "O", "O", "O", "O", "P", "P", "P", "La", "La", "La", "O", "O", "O", "O", "O", "O", "O", "O", "O", "O", "O", "O", "La", "La", "La", "P", "P", "P", "O", "O", "O", "O", "O", "O", "O", "O", "O", "O", "O", "O", "P", "P", "P", "La", "La", "La", "O", "O", "O", "O", "O", "O", "O", "O", "O", "O", "O", "O", "La", "La", "La", "P", "P", "P", "O", "O", "O", "O", "O", "O", "O", "O", "O", "O", "O", "O", "P", "P", "P", "La", "La", "La", "O", "O", "O", "O", "O", "O", "O", "O", "O", "O", "O", "O", "La", "La", "La", "P", "P", "P", "O", "O", "O", "O", "O", "O", "O", "O", "O", "O", "O", "O", "P", "P", "P", "La", "La", "La", "O", "O", "O", "O", "O", "O", "Sb", "Sb", "Sb", "Sb", "Sb", "Sb", "Sb", "Sb", "Sb", "Sb", "Sb", "Sb", "Sb", "Sb", "Sb", "Sb", "Sb", "Sb", "Sb", "Sb", "Sb", "Sb", "Sb", "Sb", "Sb", "Sb", "Sb", "Sb", "Sb", "Sb", "Sb", "Sb", "Sb", "Sb", "Sb", "Sb", "Sb", "Sb", "Sb", "Sb", "Sb", "Sb", "Sb", "Sb", "Sb", "Sb", "Sb", "Sb"], "positions_angstrom": [[2.139, -10.893, 5.5], [-5.61, -0.474, 5.5], [-1.736, -5.684, 5.5], [-3.746, -11.709, 6.146], [-3.218, -1.29, 6.146], [0.657, -6.499, 6.146], [1.017, -9.073, 6.584], [-3.385, -14.283, 6.584], [-2.857, -3.864, 6.584], [-5.252, -11.661, 6.48], [-4.724, -1.242, 6.48], [-0.849, -6.452, 6.48], [-0.908, -10.659, 6.805], [-0.38, -0.24, 6.805], [-4.782, -5.45, 6.805], [2.608, -13.147, 6.654], [-5.141, -2.728, 6.654], [-1.267, -7.938, 6.654], [-5.122, -8.014, 6.962], [-1.248, -13.224, 6.962], [-0.72, -2.805, 6.962], [-5.329, -10.836, 7.815], [-4.801, -0.417, 7.815], [-0.926, -5.627, 7.815], [-4.79, -6.699, 7.71], [-0.916, -11.908, 7.71], [-0.388, -1.489, 7.71], [-3.034, -9.479, 7.718], [0.841, -14.689, 7.718], [-6.908, -4.27, 7.718], [-3.403, -6.979, 8.296], [0.472, -12.188, 8.296], [-7.277, -1.769, 8.296], [-1.974, -11.581, 8.793], [-1.446, -1.162, 8.793], [-5.848, -6.371, 8.793], [0.838, -9.247, 8.957], [-3.564, -14.457, 8.957], [-3.036, -4.038, 8.957], [2.296, -13.91, 9.569], [-5.453, -3.491, 9.569], [-1.579, -8.7, 9.569], [1.954, -11.283, 10.035], [-5.795, -0.864, 10.035], [-1.92, -6.073, 10.035], [-4.528, -13.967, 10.058], [-4.0, -3.548, 10.058], [-0.125, -8.757, 10.058], [-4.081, -9.74, 10.044], [-0.207, -14.95, 10.044], [0.321, -4.531, 10.044], [-4.185, -12.543, 10.494], [-3.657, -2.124, 10.494], [0.218, -7.334, 10.494], [-3.864, -7.331, 10.982], [0.01, -12.54, 10.982], [-7.739, -2.122, 10.982], [-0.02, -9.798, 11.201], [-4.422, -15.007, 11.201], [-3.894, -4.588, 11.201], [-4.237, -8.786, 11.26], [-0.362, -13.996, 11.26], [0.166, -3.577, 11.26], [-2.177, -11.353, 11.27], [-1.649, -0.934, 11.27], [-6.051, -6.144, 11.27], [-5.743, -8.741, 11.612], [-1.868, -13.95, 11.612], [-1.34, -3.531, 11.612], [-3.351, -9.386, 12.364], [0.523, -14.596, 12.364], [-7.226, -4.177, 12.364], [2.295, -11.452, 12.478], [-5.454, -1.033, 12.478], [-1.58, -6.242, 12.478], [-3.592, -12.097, 13.235], [-3.066, -1.678, 13.238], [0.81, -6.887, 13.236], [1.121, -9.483, 13.579], [-3.284, -14.696, 13.579], [-2.758, -4.283, 13.584], [-5.095, -12.042, 13.585], [-4.57, -1.626, 13.585], [-0.694, -6.833, 13.587], [-1.045, -11.028, 13.659], [-0.519, -0.61, 13.665], [-4.918, -5.821, 13.654], [2.806, -13.494, 13.872], [-4.945, -3.078, 13.872], [-1.068, -8.287, 13.87], [-5.146, -8.28, 14.368], [-1.278, -13.488, 14.366], [-0.757, -3.072, 14.366], [-5.245, -11.084, 14.799], [-4.727, -0.668, 14.798], [-0.847, -5.879, 14.802], [-4.806, -6.854, 14.803], [-0.934, -12.066, 14.804], [-0.411, -1.651, 14.807], [-3.007, -9.548, 14.82], [0.861, -14.759, 14.816], [-6.89, -4.344, 14.821], [-3.346, -6.909, 15.273], [0.528, -12.125, 15.27], [-7.228, -1.718, 15.277], [-1.884, -11.574, 15.911], [-1.362, -1.161, 15.917], [-5.765, -6.363, 15.903], [0.914, -9.249, 16.071], [-3.518, -14.484, 16.065], [-2.974, -4.058, 16.083], [2.328, -13.847, 16.563], [-5.415, -3.43, 16.563], [-1.532, -8.638, 16.563], [1.972, -11.359, 17.129], [-5.794, -0.939, 17.124], [-1.918, -6.145, 17.16], [-4.561, -14.13, 17.156], [-4.031, -3.712, 17.163], [-0.145, -8.922, 17.155], [-3.985, -10.02, 17.063], [-0.155, -15.207, 17.027], [0.374, -4.788, 17.052], [-4.223, -12.808, 17.885], [-3.698, -2.389, 17.896], [0.18, -7.612, 17.911], [-3.714, -7.665, 18.14], [0.178, -12.898, 18.178], [-7.568, -2.472, 18.192], [-0.153, -10.174, 18.053], [-4.589, -15.37, 18.07], [-4.053, -4.95, 18.079], [-4.079, -9.154, 18.366], [-0.275, -14.369, 18.345], [0.29, -3.952, 18.374], [-2.077, -11.731, 18.313], [-1.568, -1.323, 18.307], [-5.967, -6.557, 18.311], [-5.579, -9.163, 18.724], [-1.787, -14.303, 18.642], [-1.214, -3.906, 18.718], [-3.134, -9.819, 19.367], [0.548, -15.147, 19.372], [-7.102, -4.708, 19.372], [-4.514, -18.898, 21.988], [-6.293, -15.194, 22.02], [-8.622, -18.973, 21.912], [-5.987, -7.225, 21.891], [-8.321, -11.252, 21.908], [-2.251, -15.146, 22.018], [-10.134, -7.237, 21.781], [-4.133, -11.264, 21.902], [-6.602, -20.363, 23.407], [-8.45, -16.476, 23.487], [-2.455, -20.314, 23.408], [-8.119, -8.618, 23.313], [-10.378, -12.566, 23.487], [-4.294, -16.452, 23.626], [-3.926, -8.619, 23.312], [-6.238, -12.566, 23.43], [-2.266, -17.944, 25.886], [-4.138, -14.037, 25.886], [-6.405, -17.944, 25.886], [-3.741, -6.223, 25.886], [-6.009, -10.13, 25.886], [-8.276, -14.037, 25.886], [-7.88, -6.223, 25.886], [-10.147, -10.13, 25.886], [-4.402, -19.247, 27.397], [-6.273, -15.34, 27.397], [-8.54, -19.247, 27.397], [-5.877, -7.526, 27.397], [-8.144, -11.433, 27.397], [-2.134, -15.34, 27.397], [-10.015, -7.526, 27.397], [-4.005, -11.433, 27.397], [-6.537, -20.549, 29.668], [-8.408, -16.642, 29.668], [-2.398, -20.549, 29.668], [-8.012, -8.828, 29.668], [-10.279, -12.735, 29.668], [-4.27, -16.642, 29.668], [-3.873, -8.828, 29.668], [-6.141, -12.735, 29.668], [-2.266, -17.944, 31.178], [-4.138, -14.037, 31.178], [-6.405, -17.944, 31.178], [-3.741, -6.223, 31.178], [-6.009, -10.13, 31.178], [-8.276, -14.037, 31.178], [-7.88, -6.223, 31.178], [-10.147, -10.13, 31.178]]}, "structure_relaxed_by_DFT": {"cell_angstrom": [[-8.277, 0.0, 0.0], [3.346, -15.628, 0.0], [0.0, 0.0, 36.678]], "elements": ["O", "O", "O", "O", "O", "O", "La", "La", "La", "P", "P", "P", "O", "O", "O", "O", "O", "O", "O", "O", "O", "O", "O", "O", "P", "P", "P", "La", "La", "La", "O", "O", "O", "O", "O", "O", "O", "O", "O", "O", "O", "O", "La", "La", "La", "P", "P", "P", "O", "O", "O", "O", "O", "O", "O", "O", "O", "O", "O", "O", "P", "P", "P", "La", "La", "La", "O", "O", "O", "O", "O", "O", "O", "O", "O", "O", "O", "O", "La", "La", "La", "P", "P", "P", "O", "O", "O", "O", "O", "O", "O", "O", "O", "O", "O", "O", "P", "P", "P", "La", "La", "La", "O", "O", "O", "O", "O", "O", "O", "O", "O", "O", "O", "O", "La", "La", "La", "P", "P", "P", "O", "O", "O", "O", "O", "O", "O", "O", "O", "O", "O", "O", "P", "P", "P", "La", "La", "La", "O", "O", "O", "O", "O", "O", "Sb", "Sb", "Sb", "Sb", "Sb", "Sb", "Sb", "Sb", "Sb", "Sb", "Sb", "Sb", "Sb", "Sb", "Sb", "Sb", "Sb", "Sb", "Sb", "Sb", "Sb", "Sb", "Sb", "Sb", "Sb", "Sb", "Sb", "Sb", "Sb", "Sb", "Sb", "Sb", "Sb", "Sb", "Sb", "Sb", "Sb", "Sb", "Sb", "Sb", "Sb", "Sb", "Sb", "Sb", "Sb", "Sb", "Sb", "Sb"], "positions_angstrom": [[2.139, -10.893, 5.5], [-5.61, -0.474, 5.5], [-1.736, -5.684, 5.5], [-3.746, -11.709, 6.146], [-3.218, -1.29, 6.146], [0.657, -6.499, 6.146], [1.017, -9.073, 6.584], [-3.385, -14.283, 6.584], [-2.857, -3.864, 6.584], [-5.252, -11.661, 6.48], [-4.724, -1.242, 6.48], [-0.849, -6.452, 6.48], [-0.908, -10.659, 6.805], [-0.38, -0.24, 6.805], [-4.782, -5.45, 6.805], [2.608, -13.147, 6.654], [-5.141, -2.728, 6.654], [-1.267, -7.938, 6.654], [-5.122, -8.014, 6.962], [-1.248, -13.224, 6.962], [-0.72, -2.805, 6.962], [-5.329, -10.836, 7.815], [-4.801, -0.417, 7.815], [-0.926, -5.627, 7.815], [-4.79, -6.699, 7.71], [-0.916, -11.908, 7.71], [-0.388, -1.489, 7.71], [-3.034, -9.479, 7.718], [0.841, -14.689, 7.718], [-6.908, -4.27, 7.718], [-3.403, -6.979, 8.296], [0.472, -12.188, 8.296], [-7.277, -1.769, 8.296], [-1.974, -11.581, 8.793], [-1.446, -1.162, 8.793], [-5.848, -6.371, 8.793], [0.838, -9.247, 8.957], [-3.564, -14.457, 8.957], [-3.036, -4.038, 8.957], [2.296, -13.91, 9.569], [-5.453, -3.491, 9.569], [-1.579, -8.7, 9.569], [1.954, -11.283, 10.035], [-5.795, -0.864, 10.035], [-1.92, -6.073, 10.035], [-4.528, -13.967, 10.058], [-4.0, -3.548, 10.058], [-0.125, -8.757, 10.058], [-4.081, -9.74, 10.044], [-0.207, -14.95, 10.044], [0.321, -4.531, 10.044], [-4.185, -12.543, 10.494], [-3.657, -2.124, 10.494], [0.218, -7.334, 10.494], [-3.864, -7.331, 10.982], [0.01, -12.54, 10.982], [-7.739, -2.122, 10.982], [-0.02, -9.798, 11.201], [-4.422, -15.007, 11.201], [-3.894, -4.588, 11.201], [-4.237, -8.786, 11.26], [-0.362, -13.996, 11.26], [0.166, -3.577, 11.26], [-2.177, -11.353, 11.27], [-1.649, -0.934, 11.27], [-6.051, -6.144, 11.27], [-5.743, -8.741, 11.612], [-1.868, -13.95, 11.612], [-1.34, -3.531, 11.612], [-3.351, -9.386, 12.364], [0.523, -14.596, 12.364], [-7.226, -4.177, 12.364], [2.295, -11.452, 12.478], [-5.454, -1.033, 12.478], [-1.58, -6.242, 12.478], [-3.591, -12.096, 13.232], [-3.065, -1.678, 13.234], [0.812, -6.887, 13.232], [1.12, -9.482, 13.578], [-3.284, -14.69, 13.578], [-2.758, -4.275, 13.576], [-5.096, -12.045, 13.585], [-4.571, -1.629, 13.585], [-0.694, -6.838, 13.584], [-1.044, -11.032, 13.654], [-0.518, -0.616, 13.661], [-4.918, -5.827, 13.644], [2.808, -13.499, 13.873], [-4.944, -3.084, 13.87], [-1.066, -8.292, 13.868], [-5.151, -8.288, 14.364], [-1.279, -13.494, 14.362], [-0.758, -3.078, 14.367], [-5.25, -11.086, 14.799], [-4.731, -0.672, 14.797], [-0.848, -5.88, 14.798], [-4.809, -6.862, 14.793], [-0.934, -12.071, 14.799], [-0.414, -1.656, 14.805], [-3.006, -9.547, 14.811], [0.865, -14.755, 14.81], [-6.886, -4.342, 14.811], [-3.348, -6.918, 15.266], [0.524, -12.127, 15.277], [-7.232, -1.719, 15.283], [-1.89, -11.579, 15.905], [-1.366, -1.163, 15.914], [-5.762, -6.366, 15.897], [0.917, -9.239, 16.059], [-3.514, -14.47, 16.06], [-2.98, -4.048, 16.058], [2.329, -13.846, 16.57], [-5.418, -3.428, 16.565], [-1.529, -8.634, 16.558], [1.974, -11.348, 17.135], [-5.792, -0.932, 17.122], [-1.913, -6.138, 17.126], [-4.557, -14.124, 17.152], [-4.027, -3.705, 17.146], [-0.14, -8.912, 17.143], [-3.979, -10.007, 17.054], [-0.168, -15.176, 17.007], [0.377, -4.773, 17.032], [-4.218, -12.802, 17.887], [-3.687, -2.379, 17.875], [0.19, -7.597, 17.894], [-3.7, -7.652, 18.14], [0.196, -12.878, 18.184], [-7.558, -2.464, 18.193], [-0.141, -10.159, 18.05], [-4.57, -15.366, 18.069], [-4.033, -4.94, 18.068], [-4.066, -9.144, 18.359], [-0.259, -14.352, 18.332], [0.299, -3.95, 18.358], [-2.074, -11.726, 18.297], [-1.554, -1.332, 18.305], [-5.952, -6.551, 18.3], [-5.564, -9.152, 18.727], [-1.767, -14.277, 18.654], [-1.205, -3.905, 18.708], [-3.116, -9.819, 19.35], [0.572, -15.145, 19.341], [-7.096, -4.713, 19.351], [-4.512, -18.903, 21.996], [-6.272, -15.168, 22.02], [-8.607, -18.98, 21.894], [-5.969, -7.245, 21.917], [-8.279, -11.249, 21.888], [-2.258, -15.159, 21.978], [-10.111, -7.25, 21.822], [-4.142, -11.269, 21.913], [-6.593, -20.349, 23.426], [-8.441, -16.455, 23.463], [-2.441, -20.301, 23.409], [-8.096, -8.629, 23.342], [-10.36, -12.568, 23.452], [-4.283, -16.442, 23.628], [-3.907, -8.63, 23.342], [-6.229, -12.557, 23.453], [-2.27, -17.952, 25.826], [-4.141, -14.045, 25.826], [-6.409, -17.952, 25.826], [-3.745, -6.231, 25.826], [-6.012, -10.138, 25.826], [-8.28, -14.045, 25.826], [-7.884, -6.231, 25.826], [-10.151, -10.138, 25.826], [-4.405, -19.255, 27.336], [-6.276, -15.348, 27.336], [-8.544, -19.255, 27.336], [-5.88, -7.533, 27.336], [-8.148, -11.44, 27.336], [-2.138, -15.348, 27.336], [-10.019, -7.533, 27.336], [-4.009, -11.44, 27.336], [-6.541, -20.557, 29.607], [-8.412, -16.65, 29.607], [-2.402, -20.557, 29.607], [-8.016, -8.836, 29.607], [-10.283, -12.743, 29.607], [-4.273, -16.65, 29.607], [-3.877, -8.836, 29.607], [-6.144, -12.743, 29.607], [-2.27, -17.952, 31.117], [-4.141, -14.045, 31.117], [-6.409, -17.952, 31.117], [-3.745, -6.231, 31.117], [-6.012, -10.138, 31.117], [-8.28, -14.045, 31.117], [-7.884, -6.231, 31.117], [-10.151, -10.138, 31.117]]}, "run_times": ["search of a film's placings with PET-MAD (192 atoms): 161 s on 16 vCPUs (AMD EPYC).", "r²SCAN+rVV10 relaxation of a slab, 5 runs (48 to 192 atoms): 73 to 510 s each on 16 vCPUs (AMD EPYC, Intel Xeon).", "r²SCAN+rVV10 levels of a slab (192 atoms): 131 s on 16 vCPUs (AMD EPYC)."]}